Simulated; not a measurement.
{"formula": "Ba2ScSbO6", "space_group": "Fm-3m", "property": "point defect", "of": {"defect": "Zr on Sc's site"}, "method": {"name": "HSE06 supercell at one k-point, with the atoms held where r²SCAN left them after a search in PBEsol, and corrected for its size", "program": "VASP 6.6.1, with our DFT code for the band gap and the permittivities, and pydefect 0.10.1 for the correction"}, "notes": ["Charges from +1 to −1 were calculated, in a supercell of 60 atoms whose images lie 10.1 Å apart. There, at one mean-value k-point, away from Γ, VASP relaxed ten defect structures with PBEsol, and then, with r²SCAN, the best at each charge that the defect held. A relaxation stops, often at its first step in the second functional, once it is predicted to gain under 4 meV more in the first or 8 meV in the second, and that gain is counted. One that runs out of steps may have up to 50 meV left. The size correction (after Kumagai and Oba) uses a static permittivity of 20.", "Where Zr has a partly filled d or f shell, its levels are less sure, since its structures and spins come from semilocal functionals, and a hybrid too can misplace such a shell.", "Only the nearest neighbours are listed, so longer bonds may be left out.", "The remaining notes are on the crystal's structure and ground state.", "The gap in r²SCAN is typically 20 to 30% too narrow, by our tests."], "caution": "Some of these results are doubtful; see the notes after them.", "values": {"host_band_gap_eV": 5.34, "stable_charges": null, "transition_levels": [{"charges": "+1/-1", "above_valence_band_eV": null, "below_conduction_band_eV": null}]}, "structure": {"cell": {"a": 8.221}, "sites": [["Ba", "8c", 0.25, 0.25, 0.25], ["Sc", "4a", 0, 0, 0], ["Sb", "4b", 0.5, 0.5, 0.5], ["O", "24e", 0.257, 0, 0]], "relaxed_in": "r²SCAN", "starting_structure": "a calculated one from the Materials Cloud three-dimensional crystals database, as copied in the data set Massive Atomic Diversity"}, "ground_state": {"method": "r²SCAN", "program": "our DFT code", "energy_above_hull_meV_per_atom": 0, "magnetic_order": "none"}, "notes_on_the_results": {"notes": ["VASP then ran HSE06 on four of the defect's structures and on the perfect cell, with the atoms held. Those are the states that were stable in r²SCAN or might become so, with any other spin that lay lowest in PBEsol but that neither of the two could hold, and the hybrid hasn't tested any other charge. The valence-band top is the perfect cell's highest level, moved by r²SCAN's step from its k-point to the true top, and the gap of 5.3 eV is HSE06's by our DFT code. These values leave out spin–orbit coupling, which hardly changes the ground state's gap.", "The study in r²SCAN has these doubts. At a charge of −1, but for the move of the conduction-band bottom to HSE06's, electrons are bound hardly more deeply than in the perfect crystal, if at all, and may lie on the host. So that charge isn't counted. The charge 0 misses being stable by 0.12 eV. But its electron is taken to move with the conduction-band bottom from r²SCAN to HSE06, which adds 0.46 eV, while those at −1 aren't, in much the same structure. So it may be stable, and its energy and levels aren't settled. Whether a charge more negative than 0 is stable isn't known, since that turns on an energy that this method can't give. The hybrid ran only on its structures, so a level beside a charge of −1 isn't settled here either.", "As the Fermi level rises through the gap, the defect's charge seems to go from +1 to −1. (+1/−1) isn't settled, and came out 4.37 eV above the valence-band top and 0.98 eV below the conduction-band bottom. It takes more than one electron at once (negative U), and there the charge 0 lies 0.41 eV higher.", "Counting from the valence-band top, the study from r²SCAN's energies, in the same gap, has (+1/−1) at 4.42 eV. Not all of that study's levels are settled.", "At a charge of +1, it has 6 O at 2.10 Å, where Sc had 6 O at 2.11 Å. At a charge of −1, it has 6 O at 1.93 to 2.10 Å, where Sc had 6 O at 2.11 Å.", "HSE06 often makes so wide a gap too narrow, by a few tenths of an eV or, in the widest, by over 2 eV, so levels may lie further from one edge or both than is given, and one just inside the true gap may be missed."], "on_the_method": {"known_error": "Twenty donors' levels were 0.13 eV from measured ones on average, but the eight deeper than 0.1 eV were 0.3 off and the worst 1.2."}}, "run_times": {"this_property": ["Our DFT code, HSE06 single point (10 atoms, 4×4×4 k-mesh): 12 s on 16 vCPUs (Intel Xeon).", "Our DFT code, r²SCAN single point with band energies (10 atoms, 5×5×5 k-mesh, bands at 4 k-points): 8 s on 4 vCPUs (Intel Xeon).", "Our DFT code, r²SCAN DFPT Γ-point phonons, permittivity and Born charges with their ground state (10 atoms, 4×4×4 k-mesh, further k-points of its own for the field's response): 37 s on 4 vCPUs (AMD EPYC).", "pydefect, finite-size charge corrections, 15 runs: 2 to 3 s each on 4 vCPUs, summing to 35 s.", "Its runs, timed or not, include those on the perfect crystal, and the semilocal search for the defect's structures."]}}